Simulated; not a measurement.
{"step": "SiClCH3* → SiCH3* + Cl*", "face": "C54-TiSi₂(111)", "about": "Part of a network of reactions for the thermal atomic layer deposition of TiSi2 on itself. The slab was cut from the crystal at rev-vdW-DF2's lattice (a = 4.805, b = 8.267, c = 8.541 Å), and is 6.9 Å thick, with its lowest 42% of atoms held and Si outermost. In rev-vdW-DF2 it had the lowest surface energy of 26 endings of 9 low-index faces that aren't polar, each in its smallest cell, at chemical potentials midway between those of the film's equilibria with its two neighbouring solids. In rev-vdW-DF2's tests of this slab with Cl, CO and an adatom, a finer k-mesh than the energies' moved an energy of adsorption by up to 0.01 eV (1.1%), a wider cell (where the site was the same) by 0.006 eV (0.5%), and more held layers by 0.04 eV (3.5%), where the percentages are of those energies' mean size. The film is taken to be this form of the crystal, though it may grow in another, or be amorphous.", "method": "Plane-wave PAW DFT in our DFT code. rev-vdW-DF2 made the structures and vibrations, from starts that learned potentials proposed, and r²SCAN+rVV10, optB88-vdW and RPBE are single points on those structures. optB88-vdW is close kin to rev-vdW-DF2, so their agreement shows little, and RPBE has no dispersion, so it binds large fragments too weakly. A star marks what is adsorbed. Each fragment is alone in its cell on a clean face, where a film that grows is crowded and rough. Energies are electronic, with no zero-point energy unless they say so. The slab is Ti24Si48, with its lowest 30 atoms held, in a cell of 1.36 nm² by 22.5 Å, with a dipole correction. Its k-mesh is 2×2 shifted for structures and 3×3 for energies, which are extrapolated from a Gaussian smearing of 0.2 eV. Each energy had a search for lower electronic states. rev-vdW-DF2's also tested for a magnet, and the other methods have spin only where it found one. Wavenumbers are with the slab held still, so by the reduced mass the stretch of a bond to one of its atoms is too low, by up to about half where that atom is much the lighter. Reactants and products are each at their lowest found, and apart, from runs that aren't among those timed here. Atoms count as bonded within 1.22 times the sum of their covalent radii plus 0.1 Å, and hollows of different stacking aren't told apart.", "search": "The learned potential PET-MAD began 18 scans and 40 guesses with the bonds half made, and refined the lowest, which it also tried at 24 other places. Another learned potential climbed from 32 copies of the lowest tops. DFT tried 3 of the lowest paths, and a lower one may exist. Moves between sites and conformers are taken to be faster than the step. One calculator jumped between all these structures, which is the likely cause of any warning on its trajectory's energy.", "known_errors": ["Against 15 barriers of small molecules on Ru, Rh, Ir and NiAl, derived from measurements (three are those of functionals that match molecular beams, one of them RPBE), the mean absolute error was 0.41 eV (46% of the mean size) in rev-vdW-DF2, 0.50 (55%) in r²SCAN+rVV10, 0.35 (39%) in optB88-vdW and 0.16 (18%) in RPBE. On average rev-vdW-DF2 put the 7 from the gas 0.56 eV (77%) too low, the 5 splittings on the surface 0.29 eV (31%) too low and the 3 recombinations 0.28 eV (22%) too high. In rev-vdW-DF2, 29 differences between them of over 0.2 eV (0.87 on average) were 58% off, and 86% had the right sign. So rev-vdW-DF2 missed our pass mark (0.2 eV and 25%, with differences under 50% off and 85% right in sign). RPBE met it. Trends between faces are barely tested. No measured case had a halogen, a precursor or a large ligand, or was on Mo or a silicide.", "A random 162 steps were searched again on PET-MAD alone, about three times as hard and from another seed. In rev-vdW-DF2 its top was over 0.1 eV lower (about 14% of a typical barrier) in 24, and that much higher in 11. Only 10 of the lower ones were converged saddles that lead to the products, and those were at most 0.5 eV lower.", "As a test of the program alone, VASP made r²SCAN+rVV10 single points on the same structures for 1099 steps of smaller fragments without spin. Its barriers differed from our DFT code's by a mean 0.004 eV (0.6% of their mean size), and by at most 0.03."], "outcome": "The top is a saddle that was converged on DFT's forces, with a negative curvature along its mode. DFT relaxations from its two sides gave the structures before and after it. Those could stop at 0.05 eV/Å, so either may be a shelf and no true minimum.", "top_above_the_reactants_eV": {"rev-vdW-DF2": 0.46, "r²SCAN+rVV10": 0.54, "optB88-vdW": 0.47, "RPBE": 0.43, "range": "0.11 eV, 23% of their mean size (0.08 eV without RPBE)"}, "reaction_energy_eV": {"rev-vdW-DF2": 0.11, "r²SCAN+rVV10": 0.19, "optB88-vdW": 0.21, "RPBE": 0.22, "range": "0.11 eV, 60% of their mean size (0.10 eV without RPBE)", "signs": "agree"}, "rates": {"about": "By transition-state theory, at kT/h over the highest in free energy of the top and the two sides, with no tunnelling, diffusion or count of equivalent paths. Where two fragments meet, a constant is per site, and is to be multiplied by both coverages. The adsorbate's atoms vibrate harmonically on a rigid slab, with imaginary modes and those under 50 cm⁻¹ raised to that, which understates the entropy of what is loosely bound.", "°C": [200, 300, 400], "forward": {"rev-vdW-DF2_zero_point_change_to_the_top_eV": -0.03, "rev-vdW-DF2_prefactor_over_the_top_at_300_°C_per_s": "7.2e+12", "log10_rate_constant_per_s": {"rev-vdW-DF2": [8.2, 9.0, 9.6], "r²SCAN+rVV10": [7.4, 8.4, 9.1], "optB88-vdW": [8.1, 8.9, 9.5], "RPBE": [8.6, 9.3, 9.9], "range": [1.2, 0.9, 0.8], "range_without_RPBE": [0.8, 0.6, 0.5]}}, "backward": {"rev-vdW-DF2_zero_point_change_to_the_top_eV": -0.01, "rev-vdW-DF2_prefactor_over_the_top_at_300_°C_per_s": "4.9e+12", "log10_rate_constant_per_s": {"rev-vdW-DF2": [9.0, 9.7, 10.1], "r²SCAN+rVV10": [9.1, 9.7, 10.2], "optB88-vdW": [10.0, 10.5, 10.8], "RPBE": [10.6, 11.0, 11.2], "range": [1.6, 1.3, 1.1], "range_without_RPBE": [1.0, 0.8, 0.7]}}}, "in_rev-vdW-DF2": {"apart": {"SiClCH3*": "Si to 2 Si and 1 Ti", "SiCH3*": "Si to 3 Si and 2 Ti", "Cl*": "Cl to 1 Si and 1 Ti"}, "along_the_path": {"before": {"eV_against_the_top_on_the_structures_mesh": -0.46, "parting_Si5–Cl6_Å": 2.12, "bonded": "Si to 2 Si and 1 Ti"}, "top": {"eV_against_the_top_on_the_structures_mesh": 0.0, "parting_Si5–Cl6_Å": 2.95, "bonded": "Si to 2 Si and 1 Ti; Cl to 1 Si"}, "after": {"eV_against_the_top_on_the_structures_mesh": -0.04, "parting_Si5–Cl6_Å": 3.94, "bonded": "Si to 2 Si and 2 Ti; Cl to 1 Si"}}, "at_the_top": {"bonds_to_the_slab_Å": {"Si5–Ti(s)": [2.4], "Si5–Si(s)": [2.48, 2.49], "Cl6–Si(s)": [2.23]}, "own_bonds_Å": {"C1–H2": 1.1, "C1–H3": 1.1, "C1–H4": 1.1, "C1–Si5": 1.88}, "bader_charge_e": -0.58, "bader_charges_e": {"C1": -0.73, "H2": 0.04, "H3": 0.05, "H4": 0.05, "Si5": 0.73, "Cl6": -0.72}, "work_function_eV": {"clean": 4.68, "with_it": 4.53}, "d_band_centre_of_the_bonded_atoms_when_clean_eV": 1.13, "largest_move_of_a_slab_atom_Å": 0.27, "wavenumbers_cm-1": "76i 57 67 94 117 142 191 240 263 697 735 749 1212 1382 1387 2947 3032 3034", "structure_Å": "C1 0.00 0.00 2.68; H2 -0.73 0.28 3.45; H3 1.01 0.22 3.05; H4 -0.08 -1.08 2.47; Si5 -0.31 0.98 1.11; Cl6 0.86 3.40 2.34; Ti(s) -0.70 1.99 -1.03; Si(s) 1.27 0.43 -0.72; Si(s) -2.40 0.22 0.00; Si(s) 0.60 3.97 0.20"}}, "run_times": ["a search for a fragment's poses with the learned potential PET-MAD (78 atoms): 488 s on 16 vCPUs (AMD EPYC).", "a search for a step's saddles with the learned potential PET-MAD (78 atoms): 335 s on 16 vCPUs (AMD EPYC).", "rev-vdW-DF2 search for a saddle and its ends in our DFT code, with the learned potential PET-MAD choosing the steps, 2 runs (78 atoms): 599 to 954 s each on 16 vCPUs (AMD EPYC).", "rev-vdW-DF2 relaxation of a slab in our DFT code (72 atoms): 25 s on 16 vCPUs (AMD EPYC).", "rev-vdW-DF2 single point on a slab in our DFT code, with a search for lower electronic states, 3 runs (72 to 78 atoms): 15 to 291 s each on 16 vCPUs (AMD EPYC).", "r²SCAN+rVV10 single point on a slab in our DFT code, with a search for lower electronic states, 2 runs (72 to 78 atoms): 68 to 156 s each on 16 vCPUs (AMD EPYC).", "optB88-vdW single point on a slab in our DFT code, with a search for lower electronic states, 2 runs (72 to 78 atoms): 23 to 52 s each on 16 vCPUs (AMD EPYC).", "RPBE single point on a slab in our DFT code, with a search for lower electronic states, 2 runs (72 to 78 atoms): 31 to 42 s each on 16 vCPUs (AMD EPYC).", "searches for saddles and their ends with a learned potential, and not DFT (78 atoms): 24 s on one shared H100.", "rev-vdW-DF2 force constants of an adsorbate by finite differences in our DFT code (78 atoms): 488 s on 16 vCPUs (AMD EPYC)."]}